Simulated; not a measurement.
{"formula": "Sr2GdMoO6", "space_group": "P2_1/c", "property": "refractive index and optical absorption", "method": {"name": "r²SCAN+U by independent particles, moved to HSE06's gap, without excitons, local fields, phonons or spin–orbit coupling", "program": "dft", "known_error": "We have no test on magnets, and in our tests on 54 other crystals with direct gaps over 1.2 eV, it missed the refractive index measured below the gap by 3% on average."}, "notes": ["Those differ slightly, which adds to the error of any difference between the runs, and can by itself fail a check.", "In a magnet one shift for all transitions is crude, and those within an ion's own shell, which colour many such crystals, are missing. r²SCAN+U misplaces the f levels of Gd, so the transitions from or to them are unreliable.", "The onsets share the error of HSE06's gap. In our one test on a magnet of a 4d or 5d metal HSE06's gap was about 2 eV wider than the measured one, and in 44 magnetic insulators of 3d metals it missed by 0.7 eV on average.", "The remaining notes are on the crystal's structure and ground state.", "The gap in r²SCAN+U may be too narrow, but a U on Mo or W can also open a gap in a crystal that is really a metal.", "r²SCAN+U can choose the wrong magnetic order, or give one to a crystal that really has none."], "caution": "Some of these results are doubtful; see the notes after them.", "structure": {"cell": {"a": 5.849, "b": 5.948, "c": 10.002, "beta": 125.39}, "sites": [["Sr", "4e", 0.2657, 0.0386, 0.7504], ["Gd", "2a", 0, 0, 0], ["Mo", "2d", 0.5, 0, 0.5], ["O", "4e", 0.1866, 0.023, 0.2744], ["O", "4e", 0.2761, 0.7022, 0.0453], ["O", "4e", 0.3518, 0.2299, 0.0508]], "relaxed_in": "r²SCAN+U (U = 2.7 eV on Mo)", "starting_structure": "a calculated one from the Materials Project"}, "values": {"refractive_index_at_long_wavelengths": 2.17, "electronic_permittivity": 4.7, "refractive_index_at_589_nm": 2.25, "refractive_index_at_589_nm_by_polarisation": {"at 24° from a": 2.21, "along b": 2.23, "at 59° from c": 2.31}, "birefringence_at_long_wavelengths": 0.056, "birefringence_at_589_nm": 0.104, "abbe_number": null, "onset_of_direct_absorption_at_1_per_μm_eV": 2.05, "onset_above_band_gap_eV": 0.5, "onset_of_direct_absorption_at_10_per_μm_eV": 3.35, "direct_absorption_at_589_nm_per_μm": 1.3, "efficiency_of_an_ideal_solar_cell_0.5_μm_thick_by_direct_absorption_percent": 12.3}, "ground_state": {"method": "r²SCAN+U", "program": "dft", "energy_above_hull_meV_per_atom": 10, "magnetic_order": "antiferromagnetic"}, "notes_on_the_results": {"notes": ["Every transition is moved up by 0.36 eV, which makes the least direct gap 1.65 eV, as in HSE06. The band gap in HSE06 is 1.55 eV, and without phonons nothing is absorbed between the two.", "The transition across r²SCAN+U's least direct gap is forbidden or nearly so: its Kane energy 2|p|²/m is under 0.01 eV. No transition at that point up to 3.0 eV higher has a mean Kane energy of 1 eV.", "Direct absorption that is under 1 per μm, but can still matter in a thick piece, begins at the least direct gap of 1.65 eV.", "Some polarisation reaches 1 per μm at 1.82 eV, and each has done so by 2.54 eV. But they don't all reach it at once until 3.28 eV.", "Up to 9 eV, the mean ε₂, smoothed, has peaks of 0.22 at 2.0 eV, 3.9 at 4.9 eV and 5.2 at 8.3 eV.", "Light of 589 nm lies above the direct gap, so the index there is the real part of a complex one, which we haven't tested and which can change fast with the wavelength. The mean index rises by 0.0541 from 656 to 486 nm, for an Abbe number of 23.0, which doesn't count, since the crystal absorbs at or near those wavelengths.", "Sunlight (AM1.5G) offers 27.4 mA/cm² above the band gap of 1.55 eV, of which a film 500 nm thick on a mirror, with no reflection at its front, absorbs 10.9 by direct transitions. With only the radiative loss of a perfect absorber with that gap, a film's efficiency would be 12.3%.", "HSE06 can hold up moments and open a false gap in a compound of a 4d or 5d metal that is really a metal, as many ruthenates and molybdates are."]}, "run_times": {"this_property": ["HSE06 single point with band energies (40 atoms, 18 k-points, bands at 6 k-points, spin-polarised): 2.7 min on 32 vCPUs (AMD EPYC).", "PBEsol+U single point, 2 runs (40 atoms, 9 k-points, spin-polarised): 26 to 32 s each on 4 vCPUs (AMD EPYC).", "PBEsol+U search for the lowest filling of the orbitals (40 atoms, 9 k-points, spin-polarised, light settings): 8.4 min on 4 vCPUs (AMD EPYC).", "HSE06 single point with band energies (40 atoms, 18 k-points, bands at 6 k-points, spin-polarised): 20 min on 32 vCPUs (AMD EPYC).", "r²SCAN+U single point with independent-particle optics, 2 runs (40 atoms, 75 k-points, spin-polarised): 3.3 min (1 k-point for the optics, 159 empty bands) and 92 min (229 empty bands) on 16 vCPUs (AMD EPYC).", "Together these used 38 vCPU-hours."]}}